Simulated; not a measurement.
{"formula": "N2O4", "space_group": "P2_1/c", "property": "spin–orbit splittings at the band edges", "method": {"name": "r²SCAN with spin–orbit coupling", "program": "dft", "known_error": "In our tests on 11 semiconductors with no atom heavier than tellurium, r²SCAN's split-off energies were typically 5% under the measured ones (in Carrier and Wei, arXiv:cond-mat/0403409), while its gaps are usually too narrow, and its spin splittings have had only one test against measurement (Sakano et al., arXiv:1205.3005)."}, "notes": ["The bands, and so the gap, were made self-consistent with spin–orbit coupling, with no atom moved.", "The crystal has an inversion, which with time reversal keeps every level twofold, so no band's spins are split.", "Coordinates of k are in the reciprocal axes of the conventional cell.", "The remaining notes are on the crystal's structure and ground state.", "In a crystal of molecules, the gap in r²SCAN+rVV10 was typically 35 to 45% narrower than by G₀W₀ in our tests."], "values": {"r²SCAN_gap_without_the_coupling_eV": 2.95, "r²SCAN_gap_with_the_coupling_eV": 2.95, "valence_top_at": "zone-boundary point k = (0.5, 0, 0)", "conduction_bottom_at": "near k = (0.08, 0.44, 0.29)", "valence_spin_splitting_meV": 0, "valence_spin_splitting_coefficient_α_eV_Å": 0, "conduction_spin_splitting_meV": 0, "conduction_spin_splitting_coefficient_α_eV_Å": 0}, "structure": {"cell": {"a": 5.824, "b": 4.578, "c": 6.292, "beta": 119.32}, "sites": [["N", "4e", 0.1628, 0.0058, 0.0187], ["O", "4e", 0.2031, 0.687, 0.4151], ["O", "4e", 0.2894, 0.2034, 0.142]], "relaxed_in": "r²SCAN+rVV10", "starting_structure": "a calculated one from the Materials Project"}, "ground_state": {"method": "r²SCAN+rVV10", "program": "dft", "energy_above_hull_meV_per_atom": 0, "magnetic_order": "none"}, "notes_on_the_results": {"notes": ["Without the coupling, neither edge is a threefold level that lies clear of the other bands, so no split-off energy is given."]}, "run_times": {"this_property": ["r²SCAN single point, 2 runs (12 atoms): 4 s (64 k-points) and 9 s (240 k-points) on 4 vCPUs (Intel Xeon 6975P-C).", "r²SCAN single point with band energies (12 atoms, 64 k-points, bands at 153 k-points): 5 s on 16 vCPUs (AMD EPYC).", "r²SCAN single point with band energies, 2 runs (12 atoms, 64 k-points): 8 s (bands at 53 k-points) and 13 s (bands at 49 k-points) on 4 vCPUs.", "r²SCAN+SOC single point with band energies (12 atoms, 64 k-points, with a search for the band edges over many further k-points): 8 s on 16 vCPUs (AMD EPYC).", "Together these used 5.7 vCPU-minutes."]}}